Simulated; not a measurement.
{"formula": "YMnF5", "space_group": "C2/c", "property": "refractive index and optical absorption", "method": {"name": "r²SCAN+U by independent particles, moved to HSE06's gap, without excitons, local fields, phonons or spin–orbit coupling", "program": "dft", "known_error": "We have no test on magnets, and in our tests on 54 other crystals with direct gaps over 1.2 eV, it missed the refractive index measured below the gap by 3% on average."}, "notes": ["In a magnet one shift for all transitions is crude, and those within an ion's own shell, which colour many such crystals, are missing.", "The onsets share the error of HSE06's gap. We have no test on such salts of divalent manganese, and in our tests on ten ionic halides without moments, to which it gave 4 to 6 eV, HSE06 was 1.1 to 2.6 eV narrower than the measured band gap.", "The remaining notes are on the crystal's structure and ground state.", "In our tests on five chlorides and bromides, the gap in r²SCAN with a U was up to 1.5 eV too narrow. We have tested no fluoride, whose gap may be several eV too narrow.", "r²SCAN+U can choose the wrong magnetic order, or give one to a crystal that really has none."], "values": {"refractive_index_at_long_wavelengths": 1.45, "electronic_permittivity": 2.12, "refractive_index_at_589_nm": 1.46, "refractive_index_at_589_nm_by_polarisation": {"along c": 1.46, "along b": 1.46, "perpendicular to the bc plane": 1.47}, "birefringence_at_long_wavelengths": 0.017, "birefringence_at_589_nm": 0.018, "abbe_number": 80, "onset_of_direct_absorption_at_1_per_μm_eV": 6.8, "onset_above_band_gap_eV": 1.29, "onset_of_direct_absorption_at_10_per_μm_eV": 7.94, "direct_absorption_at_589_nm_per_μm": 0, "efficiency_of_an_ideal_solar_cell_0.5_μm_thick_by_direct_absorption_percent": 0.0}, "structure": {"cell": {"a": 9.132, "b": 6.852, "c": 7.591, "beta": 113.96}, "sites": [["Y", "4e", 0, 0.4493, 0.25], ["Mn", "4a", 0, 0, 0], ["F", "4e", 0, 0.1238, 0.25], ["F", "8f", 0.009, 0.3187, 0.963], ["F", "8f", 0.245, 0.0287, 0.6288]], "relaxed_in": "r²SCAN+U (U = 1.7 eV on Mn)", "starting_structure": "a calculated one from the Alexandria database"}, "ground_state": {"method": "r²SCAN+U", "program": "dft", "energy_above_hull_meV_per_atom": 70, "magnetic_order": "antiferromagnetic"}, "notes_on_the_results": {"notes": ["Every transition is moved up by 1.13 eV, which makes the least direct gap 5.57 eV, as in HSE06. The band gap in HSE06 is 5.51 eV, and without phonons nothing is absorbed between the two.", "The transition across r²SCAN+U's least direct gap, at Γ, is forbidden or nearly so: its Kane energy 2|p|²/m is under 0.01 eV. No transition at that point up to 3.0 eV higher has a mean Kane energy of 1 eV.", "Direct absorption that is under 1 per μm, but can still matter in a thick piece, begins at the least direct gap of 5.57 eV.", "Some polarisation reaches 1 per μm at 6.50 eV, and at 6.87 eV all of them do, a spread of 0.37 eV. The first polarisation lies at 5° from c and the last along b, 90° apart. In between, the strongest absorption falls back to 0.43 per μm, at 6.60 eV.", "Up to 13 eV, the mean ε₂, smoothed, has peaks of 0.66 at 8.8 eV, 2.5 at 10.8 eV, 2.4 at 12.0 eV and 2.4 at 12.7 eV."]}, "run_times": {"this_property": ["HSE06 single point with band energies (14 atoms, 30 k-points, bands at 5 k-points, spin-polarised): 37 s on 16 vCPUs (AMD EPYC).", "r²SCAN+U single point with independent-particle optics, 2 runs (14 atoms, 192 k-points, spin-polarised): 55 s (1 k-point for the optics, 46 empty bands) and 21 min (66 empty bands) on 16 vCPUs (AMD EPYC).", "Together these used 6.0 vCPU-hours."]}}